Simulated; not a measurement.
{"material": "TiAl₂ on O-terminated diamond(001)", "family": "contacts to diamond", "design": {"semiconductor": "diamond", "face": "(001)", "contact": "TiAl2", "termination": "O"}, "name": "TiAl₂ on O-terminated diamond(001)", "semiconductor": "diamond", "semiconductor_face": "(001)", "contact": "TiAl2", "contact_structure": "relaxed from COD 1528043", "contact_space_group": "Cmmm", "spin": "none, so any magnetic order is left out", "terminating_element": "O", "segregated_element": null, "method": "Periodic cells of alternating semiconductor and contact, each with two interfaces and its own orientation of the contact, which takes the strain. The learned potential PET-MAD chose each cell's endings and arrangement. Our DFT code then relaxed all but the semiconductor's middle in r²SCAN (PAW, 480 eV). A barrier joins r²SCAN's Fermi level to the bulk's HSE06 band edges through the electrostatic potential in that middle, with spin–orbit coupling in the valence edge. It and the interface energy are means of the cell's two interfaces. The interface energy is against the bulk semiconductor and the strained contact, whose strain energy is the learned potential's, at the chemical potentials given, which are in the middle of any range that is left free, and against the pure element for any added atoms. That with no reservoir has each cell at the potentials that favour it least, of those that the two crystals allow. A relaxation has settled once its forces are under 0.12 eV/Å and the next step promises under 0.03 eV, or once they are under 0.35 eV/Å and two steps have gained under 0.03 eV.", "check_against_measurements": {"summary": "This method failed its comparison with measurements on such contacts. Against published hole barriers of 38 contacts on bare or terminated diamond, it was 0.62 eV off (root mean square), and 0.31 eV too high on average. The difference between two contacts or terminations was 0.66 eV off, which ties with the 0.67 eV of predicting none. Compounds and interface energies are unchecked. That comparison came before terminated faces were made to keep their order, and a rerun of most of those cases was no better. The calculated gap is 5.30 eV, against a measured 5.47 (as quoted by Baumann and Nemanich, Journal of Applied Physics 83, 2072, 1998). So these values are this method's, and aren't known to be a real contact's.", "properties": {}}, "notes": ["with one cell, the barrier is that of the arrangement found, and another search could give a different one", "the interface energy includes the added atoms' binding, against their own gas or crystal, so it can be negative", "every interface is clean and at 0 K; the search lets the outer 3 to 4 Å of each crystal mix, which for a reactive metal can take up most or all of the contact, as that may be only 11 Å thick", "the search is short and can miss the lowest arrangement, and the barriers have no image lowering or band bending", "the k-mesh is shifted to leave out the zone's centre, so states at a band's very edge aren't sampled; a negative barrier means that the Fermi level lies in the band, and its size is rough", "VASP supplied the band edges' small steps from the k-mesh to the true extrema, and the spin–orbit shift", "each face has one terminating atom for each of its outer atoms, and the search favoured arrangements that keep that layer on it under the contact"], "electron_barrier_eV": 3.14, "hole_barrier_eV": 2.15, "hse06_band_gap_eV": 5.3, "interface_energy_J_per_m2": -3.33, "interface_energy_with_no_reservoir_J_per_m2": -3.15, "values_are": "means over the cells", "cells_without_a_result": 0, "barrier_standard_error_eV": 0.52, "barrier_standard_error_is": "from the 0.52 eV by which such a contact's cells usually scatter", "chemical_potentials_against_the_elements_eV": {"C": 0.0, "Ti": -0.71, "Al": -0.36}, "cells": [{"contact_face": "(010)", "contact_strains_percent": [1.7, -0.2], "area_angstrom2": 31.7, "formula": "C115Al18O10Ti8", "electron_barrier_eV": 3.14, "hole_barrier_eV": 2.15, "interface_energy_J_per_m2": -3.33, "rough_electron_barriers_at_the_semiconductors_upper_and_lower_faces_from_the_field_in_its_middle_eV": [3.23, 3.06], "k_mesh": [6, 6, 1], "largest_force_eV_per_angstrom": 0.208, "relaxation_settled": true, "thickest_mixed_layer_angstrom": 0.0, "contact_atoms": 26, "contact_atoms_over_3.6_angstrom_from_the_semiconductors": 20, "structure_from_the_learned_potential": {"lattice_angstrom": [[2.518, 5.035, 0.0], [-5.035, 2.518, 0.0], [-1.94, 0.937, 36.5]], "species": ["Ti", "Ti", "Al", "Al", "Ti", "Al", "Al", "O", "O", "O", "O", "O", "C", "C", "C", "C", "C", "C", "C", "C", "C", "C", "C", "C", "C", "C", "C", "C", "C", "C", "C", "C", "C", "C", "C", "C", "C", "C", "C", "C", "C", "C", "C", "C", "C", "C", "C", "C", "C", "C", "C", "C", "C", "C", "C", "C", "C", "C", "C", "C", "C", "C", "C", "C", "C", "C", "C", "C", "C", "C", "C", "C", "C", "C", "C", "C", "C", "C", "C", "C", "C", "C", "C", "C", "C", "C", "C", "C", "C", "C", "C", "C", "C", "C", "C", "C", "C", "C", "C", "C", "C", "C", "C", "C", "C", "C", "C", "C", "C", "C", "C", "C", "C", "C", "C", "C", "C", "C", "C", "C", "C", "C", "C", "C", "C", "C", "C", "O", "O", "O", "O", "O", "Ti", "Al", "Al", "Al", "Al", "Al", "Al", "Ti", "Ti", "Al", "Al", "Al", "Al", "Ti", "Ti", "Al", "Al", "Al", "Al"], "cartesian_positions_angstrom": [[-1.655, 3.308, -14.499], [-2.785, 7.159, -14.486], [-0.293, 5.816, -14.259], [0.958, 2.081, -14.183], [-3.54, 2.525, -12.16], [-1.558, 4.591, -12.136], [1.267, 4.799, -11.982], [-2.452, 6.088, -11.151], [0.079, 6.156, -11.125], [-0.035, 3.786, -11.084], [0.046, 0.883, -10.946], [-2.516, 3.666, -10.929], [0.025, 5.844, -9.751], [-2.522, 5.82, -9.744], [-0.009, 4.186, -9.737], [0.012, 1.205, -9.719], [-2.534, 4.189, -9.673], [-1.251, 1.221, -8.943], [-1.249, 6.203, -8.939], [1.253, 3.773, -8.925], [-3.784, 3.839, -8.899], [-1.264, 3.849, -8.885], [-3.765, 2.49, -8.069], [-1.273, 2.528, -8.058], [1.32, 5.015, -7.996], [1.206, 2.544, -7.982], [-1.252, 5.033, -7.937], [-2.518, 2.513, -7.154], [-5.01, 2.511, -7.123], [-0.019, 2.521, -7.121], [0.019, 5.024, -7.101], [-2.531, 5.042, -7.09], [-2.523, 3.77, -6.23], [-2.506, 1.254, -6.237], [-0.007, 1.259, -6.23], [-2.516, 6.295, -6.218], [-0.004, 3.77, -6.216], [-1.26, 3.774, -5.334], [-1.26, 1.258, -5.335], [-1.254, 6.295, -5.343], [-3.782, 3.772, -5.343], [1.259, 3.774, -5.332], [-1.261, 5.038, -4.449], [-3.774, 2.513, -4.449], [1.256, 5.031, -4.445], [1.261, 2.515, -4.448], [-1.259, 2.516, -4.444], [0.0, 5.036, -3.561], [-2.518, 2.518, -3.561], [-2.518, 5.036, -3.561], [0.0, 0.0, -3.561], [0.0, 2.518, -3.561], [0.0, 6.294, -2.67], [-2.518, 3.777, -2.67], [-2.518, 6.294, -2.67], [0.0, 1.259, -2.67], [0.0, 3.777, -2.67], [1.259, 3.777, -1.78], [-1.259, 1.259, -1.78], [-1.259, 3.777, -1.78], [-1.259, 6.294, -1.78], [-3.777, 3.777, -1.78], [1.259, 5.036, -0.89], [-1.259, 2.518, -0.89], [-1.259, 5.036, -0.89], [-3.777, 2.518, -0.89], [1.259, 2.518, -0.89], [-2.518, 5.036, 0.0], [0.0, 0.0, 0.0], [0.0, 2.518, 0.0], [0.0, 5.036, 0.0], [-2.518, 2.518, 0.0], [-2.518, 6.294, 0.89], [0.0, 1.259, 0.89], [0.0, 3.777, 0.89], [-2.518, 1.259, 0.89], [-2.518, 3.777, 0.89], [-1.259, 3.777, 1.78], [-1.259, 6.294, 1.78], [-3.777, 3.777, 1.78], [1.259, 3.777, 1.78], [-1.259, 1.259, 1.78], [-1.259, 5.036, 2.67], [-3.777, 2.518, 2.67], [1.259, 2.518, 2.67], [1.259, 5.036, 2.67], [-1.259, 2.518, 2.67], [0.0, 2.518, 3.561], [0.0, 5.036, 3.561], [-2.518, 2.518, 3.561], [-2.518, 5.036, 3.561], [0.0, 0.0, 3.561], [-2.522, 3.774, 4.446], [0.002, 1.259, 4.447], [-2.518, 1.261, 4.45], [0.002, 3.779, 4.446], [-2.52, 6.293, 4.448], [1.258, 3.781, 5.338], [-1.261, 6.299, 5.335], [-1.259, 3.774, 5.33], [-3.778, 3.781, 5.337], [-1.257, 1.259, 5.335], [-1.253, 2.516, 6.225], [1.251, 2.523, 6.227], [-1.259, 5.035, 6.216], [1.258, 5.034, 6.232], [-3.781, 2.527, 6.228], [-2.511, 2.518, 7.085], [-2.522, 5.059, 7.097], [-0.002, 5.017, 7.11], [-0.007, 0.016, 7.137], [0.0, 2.511, 7.143], [-2.519, 3.807, 7.943], [0.002, 6.265, 7.948], [-2.514, 6.333, 8.014], [0.004, 3.74, 8.043], [-0.007, 1.271, 8.07], [-1.218, 6.3, 8.832], [-1.304, 3.758, 8.874], [-3.723, 3.794, 8.89], [-1.334, 1.252, 8.943], [1.293, 3.803, 8.956], [-3.402, 2.52, 9.666], [-1.266, 5.029, 9.677], [-1.771, 2.509, 9.739], [-3.584, 5.039, 9.802], [1.187, 5.067, 9.87], [-2.34, 5.051, 10.519], [-0.136, 5.014, 10.549], [0.604, 2.516, 10.835], [-3.911, 2.486, 10.959], [-1.547, 2.461, 11.122], [-0.289, 1.025, 11.94], [0.513, 3.868, 12.033], [-2.829, 2.379, 12.359], [-2.325, 6.742, 14.087], [-3.514, 4.254, 14.094], [0.235, 5.55, 14.128], [-0.946, 3.025, 14.176], [-0.378, 1.108, 16.079], [-1.637, 4.919, 16.036], [0.877, 3.638, 16.221], [-2.905, 2.394, 16.208], [-2.263, 6.788, 18.095], [-1.012, 3.02, 18.087], [0.242, 5.53, 18.283], [-3.515, 4.284, 18.286], [0.876, 3.65, 20.18], [-2.89, 2.395, 20.163], [-1.635, 4.911, 20.21], [-0.385, 1.142, 20.14]]}, "structure_relaxed_in_r2scan": {"lattice_angstrom": [[2.518, 5.035, 0.0], [-5.035, 2.518, 0.0], [-1.924, 1.089, 36.426]], "species": ["Ti", "Ti", "Al", "Al", "Ti", "Al", "Al", "O", "O", "O", "O", "O", "C", "C", "C", "C", "C", "C", "C", "C", "C", "C", "C", "C", "C", "C", "C", "C", "C", "C", "C", "C", "C", "C", "C", "C", "C", "C", "C", "C", "C", "C", "C", "C", "C", "C", "C", "C", "C", "C", "C", "C", "C", "C", "C", "C", "C", "C", "C", "C", "C", "C", "C", "C", "C", "C", "C", "C", "C", "C", "C", "C", "C", "C", "C", "C", "C", "C", "C", "C", "C", "C", "C", "C", "C", "C", "C", "C", "C", "C", "C", "C", "C", "C", "C", "C", "C", "C", "C", "C", "C", "C", "C", "C", "C", "C", "C", "C", "C", "C", "C", "C", "C", "C", "C", "C", "C", "C", "C", "C", "C", "C", "C", "C", "C", "C", "C", "O", "O", "O", "O", "O", "Ti", "Al", "Al", "Al", "Al", "Al", "Al", "Ti", "Ti", "Al", "Al", "Al", "Al", "Ti", "Ti", "Al", "Al", "Al", "Al"], "cartesian_positions_angstrom": [[-1.639, 3.155, -14.446], [-2.81, 6.986, -14.462], [-0.315, 5.69, -14.301], [0.952, 1.898, -14.259], [-3.579, 2.569, -12.155], [-1.652, 4.663, -12.181], [1.242, 4.926, -11.984], [-2.474, 6.131, -11.117], [0.073, 6.212, -11.109], [-0.03, 3.861, -11.108], [0.035, 1.023, -11.037], [-2.507, 3.705, -10.936], [0.014, 5.873, -9.756], [-2.518, 5.843, -9.738], [-0.006, 4.196, -9.757], [0.009, 1.253, -9.755], [-2.534, 4.188, -9.671], [-1.246, 1.22, -8.952], [-1.247, 6.219, -8.924], [1.254, 3.771, -8.927], [-3.795, 3.824, -8.911], [-1.256, 3.855, -8.893], [-3.757, 2.504, -8.062], [-1.272, 2.531, -8.068], [1.313, 5.02, -8.004], [1.198, 2.536, -7.989], [-1.245, 5.04, -7.938], [-2.512, 2.521, -7.154], [-5.012, 2.508, -7.131], [-0.026, 2.522, -7.122], [0.025, 5.037, -7.098], [-2.532, 5.045, -7.103], [-2.523, 3.779, -6.234], [-2.502, 1.268, -6.234], [0.003, 1.255, -6.237], [-2.514, 6.295, -6.221], [-0.003, 3.777, -6.221], [-1.26, 3.78, -5.338], [-1.252, 1.262, -5.341], [-1.252, 6.298, -5.342], [-3.776, 3.775, -5.342], [1.26, 3.779, -5.335], [-1.259, 5.04, -4.449], [-3.777, 2.518, -4.45], [1.257, 5.038, -4.448], [1.26, 2.519, -4.45], [-1.258, 2.521, -4.45], [0.0, 5.036, -3.561], [-2.518, 2.518, -3.561], [-2.518, 5.036, -3.561], [0.0, 0.0, -3.561], [0.0, 2.518, -3.561], [0.0, 6.294, -2.67], [-2.518, 3.777, -2.67], [-2.518, 6.294, -2.67], [0.0, 1.259, -2.67], [0.0, 3.777, -2.67], [1.259, 3.777, -1.78], [-1.259, 1.259, -1.78], [-1.259, 3.777, -1.78], [-1.259, 6.294, -1.78], [-3.777, 3.777, -1.78], [1.259, 5.036, -0.89], [-1.259, 2.518, -0.89], [-1.259, 5.036, -0.89], [-3.777, 2.518, -0.89], [1.259, 2.518, -0.89], [-2.518, 5.036, 0.0], [0.0, 0.0, 0.0], [0.0, 2.518, 0.0], [0.0, 5.036, 0.0], [-2.518, 2.518, 0.0], [-2.518, 6.294, 0.89], [0.0, 1.259, 0.89], [0.0, 3.777, 0.89], [-2.518, 1.259, 0.89], [-2.518, 3.777, 0.89], [-1.259, 3.777, 1.78], [-1.259, 6.294, 1.78], [-3.777, 3.777, 1.78], [1.259, 3.777, 1.78], [-1.259, 1.259, 1.78], [-1.259, 5.036, 2.67], [-3.777, 2.518, 2.67], [1.259, 2.518, 2.67], [1.259, 5.036, 2.67], [-1.259, 2.518, 2.67], [0.0, 2.518, 3.561], [0.0, 5.036, 3.561], [-2.518, 2.518, 3.561], [-2.518, 5.036, 3.561], [0.0, 0.0, 3.561], [-2.518, 3.776, 4.451], [0.001, 1.259, 4.451], [-2.519, 1.26, 4.452], [0.0, 3.778, 4.452], [-2.517, 6.292, 4.451], [1.26, 3.78, 5.343], [-1.26, 6.296, 5.34], [-1.258, 3.776, 5.338], [-3.778, 3.78, 5.341], [-1.257, 1.258, 5.34], [-1.251, 2.515, 6.23], [1.254, 2.522, 6.234], [-1.255, 5.035, 6.223], [1.263, 5.034, 6.238], [-3.777, 2.524, 6.23], [-2.512, 2.521, 7.095], [-2.518, 5.057, 7.103], [0.003, 5.014, 7.116], [-0.001, 0.019, 7.145], [0.002, 2.513, 7.152], [-2.518, 3.808, 7.957], [0.007, 6.265, 7.958], [-2.512, 6.328, 8.022], [0.007, 3.743, 8.052], [-0.006, 1.273, 8.081], [-1.218, 6.299, 8.846], [-1.303, 3.754, 8.888], [-3.724, 3.792, 8.908], [-1.326, 1.253, 8.957], [1.29, 3.803, 8.966], [-3.407, 2.519, 9.686], [-1.258, 5.027, 9.688], [-1.774, 2.506, 9.753], [-3.58, 5.041, 9.819], [1.185, 5.065, 9.875], [-2.336, 5.054, 10.52], [-0.138, 5.011, 10.544], [0.626, 2.543, 10.864], [-3.904, 2.484, 10.967], [-1.545, 2.464, 11.112], [-0.258, 1.076, 12.045], [0.588, 3.907, 12.048], [-2.812, 2.373, 12.359], [-2.297, 6.695, 14.062], [-3.473, 4.236, 14.113], [0.268, 5.538, 14.115], [-0.902, 3.026, 14.145], [-0.356, 1.059, 16.052], [-1.595, 4.887, 16.035], [0.919, 3.597, 16.196], [-2.881, 2.365, 16.171], [-2.226, 6.746, 18.052], [-0.985, 2.995, 18.044], [0.291, 5.5, 18.208], [-3.501, 4.236, 18.219], [0.905, 3.62, 20.105], [-2.859, 2.368, 20.092], [-1.615, 4.877, 20.112], [-0.357, 1.112, 20.058]]}}], "notes_on_the_results": {"notes": ["the search could add or remove atoms at the chemical potentials given, as if from a reservoir, and the interface energy includes what that gained; had the two crystals been their only source, with pure elements left over, the same cells would give −3.15 J/m², or less if those elements reacted in turn"]}, "run_times": ["structure search with the learned potential PET-MAD (151 atoms): 1,376 s on 16 vCPUs (AMD EPYC).", "r²SCAN relaxation in our DFT code (151 atoms): 199 s on 16 vCPUs (AMD EPYC).", "r²SCAN single point in our DFT code (151 atoms): 321 s on 16 vCPUs (AMD EPYC)."]}